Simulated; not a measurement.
{"formula": "LaPt2In", "space_group": "P6_3/mmc", "property": "relaxed structure and formation energy", "method": {"name": "r²SCAN", "program": "our DFT code", "known_error": "On alloys and other crystals with few anions or none in our tests, it missed measured formation enthalpies by 0.05 eV per atom and volumes by 1.5% on average. Its competing phases and elements may have used any of our builds. Put on one zero, their energies agreed within 0.13 meV per atom in nine of ten, but about one magnetic run in fifty ended in another state."}, "notes": ["A learned potential took the relaxation's first steps, and DFT finished it. No distortion of lower symmetry was looked for, except any that an order of spins or orbitals brings, so the crystal may be unstable against one.", "The values with spin–orbit coupling rest on a further run, with no atom moved. All the others leave it out. In our tests on six compounds, our DFT code and VASP differed by 0.01 eV per atom on average in the coupling's effect on the formation energy.", "The hull is built from a list of measured and predicted phases of these elements, in the same method. Most of those were relaxed by a learned potential and then loosely by DFT, which in a few left the potential's cell as it was.", "In our tests the cohesive energies of 22 transition metals missed by 0.4 eV per atom on average, and a compound carries its elements' errors in proportion.", "The states at the Fermi level are averaged over about 0.1 eV.", "The formation energy is relative to double hcp La, fcc Pt and tetragonal In."], "values": {"formation_energy_eV_per_atom": -1.024, "energy_above_hull_meV_per_atom": 5, "cohesive_energy_eV_per_atom": 5.45, "band_gap_eV": 0.0, "states_at_fermi_level_per_eV_per_atom": 0.49, "unenhanced_sommerfeld_coefficient_mJ_per_K2_per_mol_of_atoms": 1.14, "density_g_per_cm3": 12.13, "volume_Å3_per_atom": 22.04, "magnetic_order": "none", "formation_energy_with_spin_orbit_eV_per_atom": -0.985, "band_gap_with_spin_orbit_eV": 0.0, "states_at_fermi_level_with_spin_orbit_per_eV_per_atom": 0.49, "dimensions_of_bonding": 3, "is_polar": false, "nearest_neighbours_Å": {"Pt–In": 2.78, "La–Pt": 3.12}, "neighbours": {"La": "8 Pt (6 at 3.12 and 2 at 3.14 Å) and 6 In at 3.58 Å", "Pt": "3 In at 2.78 Å, 4 Pt (3 at 3.08 and 1 at 3.22 Å) and 4 La (3 at 3.12 and 1 at 3.14 Å)", "In": "6 Pt at 2.78 Å and 6 La at 3.58 Å"}, "lowest_mixture_of_other_formulas": [{"formula": "LaPt2In2", "space_group": "P2_1/m", "share_of_atoms": 0.469, "formation_energy_eV_per_atom": -0.937, "structure_is_by_analogy": true}, {"formula": "La7Pt16", "space_group": "I-42m", "share_of_atoms": 0.359, "formation_energy_eV_per_atom": -1.148, "structure_is_by_analogy": true}, {"formula": "La3Pt4In4", "space_group": "Immm", "share_of_atoms": 0.172, "formation_energy_eV_per_atom": -1.033, "structure_is_from": "Alexandria"}], "energy_above_that_mixture_meV_per_atom": 5}, "structure": {"cell": {"a": 4.629, "c": 9.502}, "sites": [["La", "2c", "1/3", "2/3", 0.25], ["Pt", "4f", "1/3", "2/3", 0.5803], ["In", "2a", 0, 0, 0]], "relaxed_in": "r²SCAN", "before_relaxation": {"source": "a calculated one from the Alexandria database", "space_group": "P6_3/mmc", "cell": {"a": 4.668, "c": 9.443}, "sites": [["La", "2c", "1/3", "2/3", 0.25], ["Pt", "4f", "1/3", "2/3", 0.5834], ["In", "2a", 0, 0, 0]]}}, "notes_on_the_results": {"notes": ["Another structure of this formula, one built by analogy with a form of LiLaPt₂, in space group Pnma, lies 5 meV per atom below the crystal. That structure has a formation energy of −1.029 eV per atom and 22.5 Å³ per atom, and is listed with 16 atoms in its primitive cell. On its own mesh of k-points, that structure's gap is zero in r²SCAN.", "The relaxed crystal is itself among the listed phases, one built by analogy with a form of GdPt₂In.", "No lower state came from starting with parallel or opposed spins."]}, "run_times": {"relaxation_and_ground_state": ["The learned potential PET-MAD, first guess at the structure, which DFT may not use (8 atoms): 14 s on 4 vCPUs (Intel Xeon).", "Our DFT code, r²SCAN single point, 7 runs (8 atoms): from 8 s (256 k-points, light settings) to 24 s (256 k-points, spin-polarised, light settings) on 4 vCPUs (AMD EPYC), summing to 1.7 min.", "Our DFT code, r²SCAN single point, 3 runs (16 atoms, 128 k-points, spin-polarised, light settings): 11 to 17 s each on 16 vCPUs (AMD EPYC), summing to 41 s.", "Our DFT code, r²SCAN relaxation (8 atoms, 256 k-points, 4 steps): 16 s on 4 vCPUs (AMD EPYC).", "Our DFT code, r²SCAN single point with band energies (8 atoms, 324 k-points, bands at 114 k-points): 23 s on 4 vCPUs (AMD EPYC).", "Our DFT code, r²SCAN single point with density of states (8 atoms, 147 k-points, 1,176-point k-mesh for the density of states): 18 s on 4 vCPUs (AMD EPYC).", "Our DFT code, r²SCAN+SOC single point with density of states (8 atoms, 147 k-points, 1,176-point k-mesh for the density of states): 16 s on 16 vCPUs (AMD EPYC).", "Together these used 27 vCPU-minutes."]}}